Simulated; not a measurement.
{"formula": "MgGa4Al", "space_group": "P6/mmm", "property": "orbital make-up of the electronic states", "method": {"name": "r²SCAN, with Löwdin's projections of the states", "program": "our DFT code", "known_error": "In our tests on 61 crystals, our DFT code and VASP agreed within 0.05 eV on a centre and 1 point on a share nine times in ten, but another choice of orbitals often changes a share by 10 to 60% of itself, and typically moves a centre by 0.1 eV, or by 0.3 for an early metal's d and 0.7 for a metal's p."}, "notes": ["Our DFT code projects the states on free atoms' orbitals, made orthogonal by Löwdin's method, and our own script averages over energy, so counts and shares are approximate.", "A shell's centre is the mean energy of the middle 80% of its filled states, over all its element's atoms, and its marks are the means around their 10% and 90% points. Its count includes its share of the bonds, so a formally empty shell has one too.", "Energies are from the Fermi level, and states are counted down to −17 eV. A shell may have gaps between its marks, so its centre is a mean and needn't be a level. Weight in a distant band can pull a mark far out, and the centre too.", "Densities of states are of both spins, and are converged to about 5%, except beside narrow peaks and in dips. Those at the Fermi level are averaged over about 0.1 eV, so beside a steep edge they take in its tail.", "The rest of the states lies in shells that aren't named, such as most elements' outer s, or in no orbital, as between the atoms. Most metals' empty p shells aren't projected on, so their neighbours' counts and shares take in part of that weight."], "structure": {"cell": {"a": 4.555, "c": 5.865}, "sites": [["Mg", "1a", 0, 0, 0], ["Ga", "4h", "1/3", "2/3", 0.2618], ["Al", "1b", 0, 0, 0.5]], "relaxed_in": "r²SCAN", "starting_structure": "a calculated one from the Alexandria database"}, "values": {"filled_shells": {"Ga 4s": {"electrons_per_atom": 1.2, "centre_eV": -5.9, "lower_mark_eV": -10.3, "upper_mark_eV": -1.3}, "Ga 4p": {"electrons_per_atom": 2.2, "centre_eV": -4.1, "lower_mark_eV": -8.9, "upper_mark_eV": -0.7}, "Al 3p": {"electrons_per_atom": 1.8, "centre_eV": -4.82, "lower_mark_eV": -9.8, "upper_mark_eV": -0.9}}, "states_at_the_fermi_level_per_eV_per_atom": 0.33, "mean_states_per_eV_per_atom_in_ranges_from_the_fermi_level": {"−1.5 to 0 eV": 0.35, "−0.3 to 0 eV": 0.35, "0 to 0.3 eV": 0.33, "0 to 1.5 eV": 0.37}, "shares_at_the_fermi_level_percent": {"Ga 4p": 56, "Ga 4s": 18, "Al 3p": 10, "the rest": 16}, "states_at_the_fermi_level_per_eV_per_atom_of_its_element": {"Ga 4s": 0.088, "Ga 4p": 0.28, "Al 3p": 0.2}}, "ground_state": {"method": "r²SCAN", "program": "our DFT code", "energy_above_hull_meV_per_atom": 118, "magnetic_order": "none"}, "notes_on_the_results": {"notes": ["Within 1.5 eV of the Fermi level the density of states, per eV and atom and averaged over about 0.1 eV, is highest (0.44) at +0.90 eV. Within 1.5 eV of the Fermi level it is lowest (0.33) at +0.05 eV.", "The remaining notes are on the crystal's structure and ground state.", "The crystal's relaxation began in space group C2/m with 6 atoms in the primitive cell, and ended within 0.03 Å of the higher symmetry of space group P6/mmm."]}, "run_times": {"this_property": ["Our DFT code, r²SCAN single point with density of states (6 atoms, 486 k-points, 3,179-point k-mesh for the density of states): 12 s on 16 vCPUs (AMD EPYC)."]}}